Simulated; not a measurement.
{"formula": "Co2Te3O7(SeO3)", "space_group": "Pnma", "property": "magnetic ground state among collinear orders", "method": {"name": "r²SCAN+U (U = 2.3 eV on Co)", "program": "dft", "known_error": "On oxides and halides with a U in our tests, it told rightly whether a magnet has a net moment or is an antiferromagnet in 158 of 184, missed measured ordered moments by 0.3 μB on average, and gave an order to 10 of 11 that really have none. Its competing phases and elements may have used any of our builds. Put on one zero, their energies agreed within 0.13 meV per atom in nine of ten, but about one magnetic run in fifty ended in another state."}, "notes": ["The moments are spins alone, and a site's is that within a sphere whose radius is about 0.4 of its atom's shortest bond.", "A label such as O1 counts that element's sites, in the structure's order.", "The values with spin–orbit coupling rest on a further run, with no atom moved and the spins started along c. All the others leave it out.", "In our tests on oxides, the gap in r²SCAN with a U missed measured ones by 0.5 eV on average, and was about as often too wide as too narrow.", "With spin–orbit coupling a gap in r²SCAN+U is usually too narrow, so it needn't be nearer the real one than the gap without."], "caution": "Some of these results are doubtful; see the notes after them.", "structure": {"cell": {"a": 9.046, "b": 12.184, "c": 8.405}, "sites": [["Co", "8d", 0.0159, 0.1226, 0.0201], ["Te", "4c", 0.0984, 0.25, 0.6931], ["Te", "8d", 0.1536, 0.5146, 0.342], ["Se", "4c", 0.3224, 0.25, 0.1914], ["O", "4c", 0.1338, 0.25, 0.1659], ["O", "4c", 0.4726, 0.25, 0.6277], ["O", "8d", 0.0211, 0.6319, 0.4074], ["O", "8d", 0.1165, 0.5117, 0.1218], ["O", "8d", 0.1558, 0.6394, 0.8173], ["O", "8d", 0.1821, 0.1078, 0.8423]], "relaxed_in": "r²SCAN+U (U = 2.3 eV on Co)", "starting_structure": "a calculated one from the Open Quantum Materials Database"}, "values": {"magnetic_order": "antiferromagnetic", "kind_of_order_is_decided_in_this_method": true, "net_moment_μB_per_formula_unit": 0.0, "site_moments_μB": {"Co": [2.59, -2.59], "O1": [0.03, -0.03], "O2": [0.07, -0.07], "O4": [0.05, -0.05]}, "with_spin_orbit": {"sizes_of_spin_moments_μB": {"Co": 2.59}}, "without_it_on_the_same_k_points": {"sizes_of_spin_moments_μB": {"Co": 2.59}}, "list_of_orders": [{"order": "the ground state's order (spins opposed in none of the Co–Co pairs at 3.02 Å, none at 3.11 Å and all at 5.95 Å)", "energy_meV_per_magnetic_atom": -4.3}, {"order": "spins opposed in none of the Co–Co pairs at 3.02 Å, all at 3.11 Å and none at 5.95 Å", "energy_meV_per_magnetic_atom": -2.4}, {"order": "spins opposed in 1/4 of the Co–Co pairs at 3.02 Å, 1/4 at 3.11 Å and 3/4 at 5.95 Å", "energy_meV_per_magnetic_atom": -2.2}, {"order": "spins opposed in none of the Co–Co pairs at 3.02 Å, none at 3.11 Å and half at 5.95 Å", "energy_meV_per_magnetic_atom": -2.2}, {"order": "spins opposed in all of the Co–Co pairs at 3.02 Å, all at 3.11 Å and none at 5.95 Å", "energy_meV_per_magnetic_atom": 0.0}, {"order": "parallel spins", "energy_meV_per_magnetic_atom": 0}]}, "ground_state": {"method": "r²SCAN+U", "program": "dft", "energy_above_hull_meV_per_atom": 0}, "notes_on_the_results": {"notes": ["By their coarse meshes of k-points, the list's energies can be several meV off.", "Spins are parallel out to 3.11 Å, and opposed in all of the Co–Co pairs at 5.95 Å and in none at 6.11 Å. The spins form alternating (100) layers, 4.5 Å apart.", "This is the lowest state found from 34 collinear starts. The list's distances and energies, per Co, are from rougher runs with fewer k-points, on the structure relaxed from parallel spins. With the full k-points, and relaxed only where that promised a gain, this state lies 4.3 meV per Co below parallel spins. Relaxing this order promised next to no gain, so its structure is the one to which the parallel start relaxed. The list leaves out further states, from −2.1 up.", "The electrons with a U may settle in several states, and this is the lowest that a search found in this cell.", "The ground state's band edges weren't searched for again with spin–orbit coupling, so its gap with that may be too wide."]}}